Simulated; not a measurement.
{"formula": "Sr2Se3", "space_group": "C2/c", "property": "band gap", "method": {"name": "HSE06, without phonons or spin–orbit coupling, but for the values that name the coupling", "program": "dft", "known_error": "In our tests on 150 semiconductors to which it gave 1 to 4 eV, HSE06 missed the measured gap by 0.3 eV on average, and was up to about 1 eV too narrow in ionic ones."}, "notes": ["HSE06's band edges were sought on its k-mesh, at points where the ground state's bands lie at or near their edges, and where its own levels pointed to a narrower gap. So a place that symmetry doesn't fix is usually taken from those bands, and is only rough.", "Coordinates of k are in the reciprocal axes of the conventional cell."], "values": {"band_gap_eV": 2.49, "gap_type": "indirect", "valence_top_at": "near k = (0.59, 0.37, 0.05)", "conduction_bottom_at": "near k = (0.61, 0, −0.15)", "least_direct_gap_eV": 2.59, "least_direct_gap_at": "zone-boundary point k = (0.5, 0.5, 0)", "band_gap_with_spin_orbit_eV": 2.47}, "structure": {"cell": {"a": 9.913, "b": 8.059, "c": 8.436, "beta": 123.27}, "sites": [["Sr", "8f", 0.1637, 0.2158, 0.1573], ["Se", "4e", 0, 0.9304, 0.25], ["Se", "8f", 0.1321, 0.4668, 0.4019]], "relaxed_in": "r²SCAN+rVV10", "starting_structure": "a calculated one from the Open Quantum Materials Database"}, "ground_state": {"method": "r²SCAN+rVV10", "program": "dft", "energy_above_hull_meV_per_atom": 79, "band_gap_eV": 1.96, "magnetic_order": "none"}, "notes_on_the_results": {"notes": ["The gap with spin–orbit coupling is HSE06's, less the 0.02 eV that the coupling takes from the gap in r²SCAN on this structure."]}, "run_times": {"this_property": ["HSE06 single point with band energies (10 atoms, 36 k-points, bands at 8 k-points): 21 s on 16 vCPUs (AMD EPYC).", "r²SCAN single point, 2 runs (10 atoms): 8 s (36 k-points) and 18 s (144 k-points) on 4 vCPUs (AMD EPYC).", "r²SCAN single point with band energies, 3 runs (10 atoms, 36 k-points): from 10 s (bands at 95 k-points) to 13 s (bands at 90 k-points) on 16 vCPUs (AMD EPYC), summing to 35 s.", "r²SCAN single point with band energies, 2 runs (10 atoms, 36 k-points): 11 s (bands at 15 k-points) and 19 s (bands at 45 k-points) on 4 vCPUs (AMD EPYC).", "r²SCAN+SOC single point with band energies (10 atoms, 36 k-points, with a search for the band edges over many further k-points): 30 s on 16 vCPUs (AMD EPYC).", "Together these used 27 vCPU-minutes.", "Of these, the runs added for a study of the band edges with spin–orbit coupling (methods run: r²SCAN, r²SCAN+SOC) used 21 vCPU-minutes.", "A calculation may also rest on runs that weren't added for it."]}}